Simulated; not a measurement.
{"formula": "BiPdSbO6", "space_group": "P312", "property": "Mössbauer parameters", "of": {"nucleus": "121Sb"}, "method": {"name": "r²SCAN", "program": "dft", "known_error": "In our tests its isomer shifts missed 16 measured ones by 0.5 mm/s on average, and its quadrupole couplings missed 83 measured ones of various elements, three of them Sb's, by 10% in the median."}, "notes": ["The parameters are for atoms at rest. Velocities are for the γ ray of 37.13 keV. The coupling is eQVzz, for the ground level's tabulated quadrupole moment Q of −543 mb (Stone, IAEA, INDC(NDS)-0833, 2021).", "The isomer shift is against InSb, from the density at the nucleus by a straight line that is fitted to the measured shifts of 16 sites. In our tests that line put InSb itself at +0.47 mm/s, and not at zero. How well it ranks similar crystals hasn't been tested.", "Spin–orbit coupling is left out, which can move the gradients at and beside Bi and Sb. In our tests it moved some heavy elements' by next to nothing, and Bi's in Bi₂Se₃ by over half.", "The remaining notes are on the crystal's structure and ground state.", "In our tests on compounds of Rh, Ir, Pd, Pt or Au with oxygen or a halogen, the gap in r²SCAN was typically 30 to 50% narrower than HSE06's, which may itself be too wide.", "With spin–orbit coupling a gap in r²SCAN is usually too narrow, so it needn't be nearer the real one than the gap without."], "structure": {"cell": {"a": 5.238, "c": 4.995}, "sites": [["Bi", "1a", 0, 0, 0], ["Pd", "1d", "1/3", "2/3", 0.5], ["Sb", "1f", "2/3", "1/3", 0.5], ["O", "6l", -0.001, 0.364, 0.2809]], "relaxed_in": "r²SCAN", "starting_structure": "a calculated one, made by putting other elements into a structure from the Materials Project or the Crystallography Open Database and relaxing it with the learned potential PET-OMat"}, "values": {"sites": {"Sb": {"isomer_shift_mm_per_s": 7.2, "quadrupole_coupling_mm_per_s": -2.36, "Vzz_1e21_V_per_m2": 5.38, "asymmetry": 0, "Vzz_axis": "along c"}}}, "ground_state": {"method": "r²SCAN", "program": "dft", "energy_above_hull_meV_per_atom": 0, "magnetic_order": "none"}, "notes_on_the_results": {"notes": ["By Löwdin's projections, Sb's valence shell holds 1.03 s and 1.78 p electrons, of which the p orbital along the axis of Vzz holds 0.58 electrons, and the two across it 0.60 each on average. These counts move charge from anions to cations, so they compare only between sites with like neighbours, and to about 0.03 electron. In our tests an imbalance of under 0.2 electron followed the gradient poorly. In a few test crystals an s electron was worth about −19 mm/s of shift, and a p electron +1."]}, "run_times": {"this_property": ["r²SCAN single point with electric field gradients (9 atoms, 392 k-points): 11 s on 4 vCPUs (AMD EPYC).", "r²SCAN single point (9 atoms, 392 k-points): 14 s on 4 vCPUs (AMD EPYC).", "Together these used 1.7 vCPU-minutes."]}}